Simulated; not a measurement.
{"formula": "C15H13FN2O", "space_group": "C2", "property": "orbital make-up of the electronic states", "method": {"name": "r²SCAN+rVV10, with Löwdin's projections of the states", "program": "our DFT code", "known_error": "In our tests on 61 crystals, our DFT code and VASP agreed within 0.05 eV on a centre and 1 point on a share nine times in ten, but another choice of orbitals often changes a share by 10 to 60% of itself, and typically moves a centre by 0.1 eV, or by 0.3 for an early metal's d and 0.7 for a metal's p."}, "notes": ["Our DFT code projects the states on free atoms' orbitals, made orthogonal by Löwdin's method, and our own script averages over energy, so counts and shares are approximate.", "A shell's centre is the mean energy of the middle 80% of its filled states, over all its element's atoms, and its marks are the means around their 10% and 90% points. Its count includes its share of the bonds, so a formally empty shell has one too.", "What a shell has below the lowest energy that is counted, as in the 2s bands of N, O and F, is left out, so its count can be short.", "Energies are from the valence-band top, and states are counted down to −12 eV. A shell may have gaps between its marks, so its centre is a mean and needn't be a level. Weight in a distant band can pull a mark far out, and the centre too.", "The shares of the highest filled and the lowest empty state are means over any states that are degenerate with them. Those within 0.3 eV can differ, since a flatter band nearby can outweigh that state.", "The rest of the states lies in shells that aren't named, such as most elements' outer s, or in no orbital, as between the atoms.", "The remaining notes are on the crystal's structure and ground state.", "In a crystal of molecules, the gap in r²SCAN+rVV10 was typically 35 to 45% narrower than by G₀W₀ in our tests."], "values": {"filled_shells": {"C 2p": {"electrons_per_atom": 2.7, "centre_eV": -4.41, "lower_mark_eV": -9.0, "upper_mark_eV": -0.5}, "H 1s": {"electrons_per_atom": 0.7, "centre_eV": -5.5, "lower_mark_eV": -9.3, "upper_mark_eV": -2.3}, "O 2p": {"electrons_per_atom": 4.7, "centre_eV": -2.65, "lower_mark_eV": -6.3, "upper_mark_eV": -0.2}, "N 2p": {"electrons_per_atom": 3.8, "centre_eV": -4.07, "lower_mark_eV": -8.7, "upper_mark_eV": -0.5}, "F 2p": {"electrons_per_atom": 5.3, "centre_eV": -5.68, "lower_mark_eV": -9.0, "upper_mark_eV": -2.9}}, "shares_within_0.3_eV_of_the_valence_band_top_percent": {"C 2p": 70, "O 2p": 14, "N 2p": 11, "F 2p": 2, "H 1s": 1, "the rest": 2}, "shares_within_0.3_eV_of_the_conduction_band_bottom_percent": {"C 2p": 69, "N 2p": 24, "H 1s": 1, "F 2p": 1, "the rest": 5}, "shares_of_the_highest_filled_state_percent": {"C 2p": 91, "N 2p": 6, "O 2p": 2, "H 1s": 1, "the rest": 1}, "shares_of_the_lowest_empty_state_percent": {"C 2p": 68, "N 2p": 24, "H 1s": 1, "F 2p": 1, "the rest": 5}}, "structure": {"cell": {"a": 20.019, "b": 5.064, "c": 13.149, "beta": 115.23}, "sites": [["C", "4c", 0.0057, 0, 0.1328], ["C", "4c", 0.0257, 0.2555, 0.7416], ["C", "4c", 0.0215, 0.2141, 0.2068], ["C", "4c", 0.0552, 0.841, 0.8897], ["C", "4c", 0.0869, 0.1005, 0.7624], ["C", "4c", 0.0825, 0.3941, 0.2262], ["C", "4c", 0.1017, 0.8918, 0.8376], ["C", "4c", 0.1152, 0.8933, 0.4878], ["C", "4c", 0.1367, 0.721, 0.5788], ["C", "4c", 0.1595, 0.1088, 0.493], ["C", "4c", 0.1867, 0.5525, 0.2126], ["C", "4c", 0.2014, 0.7661, 0.675], ["C", "4c", 0.2086, 0.5827, 0.1151], ["C", "4c", 0.224, 0.1557, 0.5892], ["C", "4c", 0.2446, 0.9877, 0.6814], ["H", "4c", 0.0425, 0.966, 0.0931], ["H", "4c", 0.0666, 0.6751, 0.9469], ["H", "4c", 0.064, 0.8596, 0.4138], ["H", "4c", 0.0842, 0.5743, 0.2734], ["H", "4c", 0.1217, 0.1424, 0.72], ["H", "4c", 0.1026, 0.5516, 0.5748], ["H", "4c", 0.1492, 0.7667, 0.8547], ["H", "4c", 0.1439, 0.2445, 0.4229], ["H", "4c", 0.1669, 0.7474, 0.2243], ["H", "4c", 0.178, 0.2058, 0.0677], ["H", "4c", 0.2193, 0.3625, -0.0091], ["H", "4c", 0.218, 0.6297, 0.7453], ["H", "4c", 0.2424, 0.8266, 0.4069], ["O", "4c", 0.2362, 0.794, 0.1043], ["N", "4c", 0.1309, 0.3488, 0.1893], ["N", "4c", 0.1978, 0.3734, 0.0488], ["F", "4c", 0.0105, 0.4539, 0.6666]], "relaxed_in": "r²SCAN+rVV10", "starting_structure": "a measured one from the Crystallography Open Database"}, "ground_state": {"method": "r²SCAN+rVV10", "program": "our DFT code", "energy_above_hull_meV_per_atom": 225, "magnetic_order": "none"}, "notes_on_the_results": {"notes": ["The remaining notes are on the crystal's structure and ground state.", "Its volume ends 8% smaller than in the measured structure from which it began. The calculation leaves out thermal and zero-point expansion."]}, "run_times": {"this_property": ["Our DFT code, r²SCAN+rVV10 single point with density of states (64 atoms, 6×6×6 k-mesh, 12×12×12 k-mesh for the density of states): 19 min on 16 vCPUs (Intel Xeon)."]}}